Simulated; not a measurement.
{"formula": "Ba2PdPt", "space_group": "P2_1/m", "property": "electric field gradients and quadrupole couplings", "method": {"name": "r²SCAN", "program": "our DFT code", "known_error": "These runs use's own PAW data, which differ from the ground state's."}, "notes": ["The gradients are for atoms at rest. Vzz is the tensor's principal value of largest size. A coupling is the size of eQVzz/h, for the isotope's tabulated quadrupole moment Q (Stone, IAEA, INDC(NDS)-0833, 2021). A site's number counts its element's sites in the structure's order.", "Spin–orbit coupling is left out, which can move the gradients at and beside Pt. In our tests it moved some heavy elements' by next to nothing, and Bi's in Bi₂Se₃ by over half.", "We haven't compared a gradient at Pt with measurement, so the known error doesn't cover it."], "caution": "Some of these results are doubtful; see the notes after them.", "structure": {"cell": {"a": 6.263, "b": 4.656, "c": 8.832, "beta": 111.02}, "sites": [["Ba", "2e", 0.2019, 0.25, 0.4283], ["Ba", "2e", 0.7123, 0.25, 0.9338], ["Pd", "2e", 0.6443, 0.25, 0.2844], ["Pt", "2e", 0.1434, 0.25, 0.7861]], "relaxed_in": "r²SCAN", "starting_structure": "a calculated one from the Alexandria database"}, "values": {"sites": {"Ba1": {"Vzz_1e21_V_per_m2": -4.96, "asymmetry": 0.15, "isotope": "137Ba", "quadrupole_coupling_size_MHz": 28.3, "highest_NQR_line_MHz": 14.2}, "Ba2": {"Vzz_1e21_V_per_m2": -3.88, "asymmetry": 0.65, "isotope": "137Ba", "quadrupole_coupling_size_MHz": 22.1, "highest_NQR_line_MHz": 11.8}, "Pd": {"Vzz_1e21_V_per_m2": 7.96, "asymmetry": 0.61, "isotope": "105Pd", "quadrupole_coupling_size_MHz": 127, "highest_NQR_line_MHz": 35.9}, "Pt": {"Vzz_1e21_V_per_m2": 19.1, "asymmetry": 0.43, "Vzz_axis": "at 89° to its shortest bond (to Pd)"}}}, "ground_state": {"method": "r²SCAN", "program": "our DFT code", "energy_above_hull_meV_per_atom": 19, "magnetic_order": "none"}, "notes_on_the_results": {"notes": ["By Löwdin's projections in our DFT code, Pt's d orbitals hold 9.22 electrons, and dxy + dx²−y² − (dxz + dyz)/2 − dz² is −0.02, with z along the axis of Vzz. These counts move charge from anions to cations, so they compare only between sites with like neighbours, and to about 0.03 electron. A positive imbalance makes Vzz more positive, but uneven p orbitals, which aren't counted, often outweigh it.", "The gradient at Pd and Pt is what is left of large parts that cancel. In our repeats of gradients over 0.3 × 10²¹ V/m² that passed our other checks, our DFT code's and VASP's sizes differed by over a quarter at 3 of 36 sites of Pd.", "At Ba1, Ba2 and Pd, a coarser mesh of k-points may change the gradient by up to a quarter, or by 0.04 × 10²¹ V/m² where it is small."]}, "run_times": {"this_property": ["Our DFT code, r²SCAN single point with electric field gradients (8 atoms, 1,650 k-points): 96 s on 16 vCPUs (Intel Xeon).", "Our DFT code, r²SCAN single point with electric field gradients on a coarser k-mesh as a check (8 atoms, 756 k-points): 68 s on 4 vCPUs (Intel Xeon).", "Our DFT code, r²SCAN single point (8 atoms, 378 k-points): 15 s on 16 vCPUs (AMD EPYC).", "Together these used 34 vCPU-minutes."]}}